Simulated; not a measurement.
{"material": "amorphous Co₆₄B₂₇Mo₉", "nominal_atomic_percent": {"B": 27.0, "Co": 64.0, "Mo": 9.0}, "how_its_cells_were_made": "The learned potential PET-OMat-S 1.0 cooled 4 melts of about 100 atoms (starting temperature 2900 to 3400 K) at 79 to 93 K/ps, with its pressure corrected to DFT's, to 45% of their starting temperature, and then to 300 K in a few ps. VASP, in r²SCAN at one k-point, with collinear spin from a ferromagnetic start, then relaxed each glass's atoms and volume at 0 K. So fast a quench leaves more disorder than a real glass has, and the composition may really crystallise or unmix.", "cell": "Number 2 of 4. One cell's values scatter about the glass's.", "atoms_in_the_cell": {"B": 27, "Co": 65, "Mo": 9}, "structure": {"method": "A learned potential's quench, relaxed in r²SCAN by VASP.", "cubic_cell_side_angstrom": 9.957, "positions_angstrom": {"B": [[7.38, 9.51, 7.0], [0.26, 4.64, 5.88], [6.96, 0.86, 9.74], [7.41, 4.47, 2.85], [7.95, 5.61, 1.19], [9.7, 5.51, 7.46], [0.56, 8.26, 9.13], [0.86, 9.42, 7.72], [7.99, 5.75, 7.86], [6.69, 2.97, 6.54], [5.39, 6.79, 6.5], [2.07, 9.05, 1.4], [6.93, 1.6, 1.41], [3.51, 9.1, 5.03], [0.26, 0.35, 6.26], [5.04, 8.52, 7.57], [2.13, 2.62, 6.74], [9.34, 2.59, 8.48], [4.51, 0.65, 5.41], [5.25, 3.18, 7.68], [2.62, 6.2, 4.82], [2.55, 6.09, 8.08], [8.04, 2.52, 5.24], [6.74, 0.68, 3.05], [5.72, 8.02, 2.68], [1.85, 1.29, 3.43], [9.47, 2.19, 2.25]], "Co": [[2.75, 4.77, 9.53], [6.95, 4.39, 4.87], [2.1, 0.98, 5.37], [5.97, 9.77, 1.37], [1.54, 4.96, 1.47], [3.92, 8.46, 1.86], [8.46, 1.37, 6.88], [8.35, 6.17, 3.27], [6.75, 8.93, 8.99], [6.25, 6.08, 2.2], [8.59, 7.2, 9.43], [7.68, 2.46, 3.15], [5.31, 2.1, 2.43], [5.62, 7.57, 0.6], [0.88, 1.44, 7.8], [0.79, 0.77, 1.79], [6.31, 6.7, 4.64], [2.22, 9.32, 3.46], [8.97, 4.55, 9.41], [3.45, 2.5, 3.83], [6.76, 5.74, 9.54], [1.24, 3.12, 3.04], [0.79, 6.13, 9.07], [2.21, 4.12, 5.34], [4.91, 9.83, 3.6], [5.02, 4.2, 9.4], [4.01, 5.94, 1.34], [1.94, 7.16, 2.59], [7.13, 2.9, 8.59], [2.38, 7.36, 0.27], [1.29, 8.58, 5.62], [0.77, 5.72, 3.99], [8.53, 3.93, 6.87], [9.76, 8.24, 3.44], [3.02, 4.94, 3.26], [9.19, 3.93, 4.24], [7.11, 7.47, 7.19], [3.63, 3.49, 1.39], [8.73, 8.95, 5.72], [3.58, 4.5, 7.32], [7.05, 0.66, 5.06], [5.65, 2.37, 4.74], [5.23, 4.28, 3.14], [9.83, 6.44, 1.47], [6.22, 4.99, 7.19], [5.55, 8.79, 5.7], [8.41, 0.26, 1.94], [7.76, 7.94, 1.51], [3.98, 2.42, 6.24], [9.74, 7.68, 7.41], [3.53, 7.38, 6.2], [1.77, 0.04, 9.54], [7.34, 8.67, 3.74], [3.44, 9.86, 6.99], [8.59, 2.19, 0.41], [0.34, 2.59, 5.77], [9.21, 4.14, 1.85], [5.3, 1.92, 0.06], [0.16, 8.62, 1.04], [1.43, 6.19, 6.45], [2.26, 8.04, 8.02], [4.52, 5.16, 5.25], [6.75, 3.74, 1.06], [4.11, 7.31, 3.87], [1.02, 3.95, 7.81]], "Mo": [[9.57, 0.86, 4.19], [3.21, 2.17, 8.74], [8.98, 0.04, 9.15], [4.21, 9.45, 9.43], [1.13, 2.71, 0.26], [8.72, 6.37, 5.58], [5.75, 0.93, 7.54], [3.28, 1.01, 1.58], [4.6, 6.64, 8.61]]}}, "density": {"method": "The volume that VASP's r²SCAN gave after the learned potential's quench.", "known_error": "Against 31 measured amorphous metals it was 3% high on average, and its root-mean-square error in a change was 9%.", "g_per_cm3": 8.39}}